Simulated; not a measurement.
{"material": "amorphous Al₀.₇Mg₀.₃O₁.₃₅ on GaSb", "family": "amorphous insulators on silicon, germanium and other cubic channels", "design": {"channel": "GaSb", "host": "Al", "guest": "Mg", "share": 0.3, "nitrogen": 0}, "what": "one cell of amorphous Al₀.₇Mg₀.₃O₁.₃₅", "formula": "Al38Mg16O73", "method": "Quenched from the melt with the learned potential PET-MAD, which also gave the vibrations, and relaxed with its cell in r²SCAN (our DFT code). The gap with vibrations is from one snapshot, so its difference from the gap at rest is noisy. A gap is at Γ. It passes over one filled level for every 20 anions, and up to as many empty ones that are spread over fewer than ten atoms. Our DFT code is version 0.2.0, and VASP is version 6.6.1, in our patched build r10. PET-MAD gives forces in two ways, as the gradient of its energy and by a quicker direct prediction, which needn't agree with it. This cell was quenched with the gradient, and the glasses in the method's own check against measurements with the direct forces. The optical permittivity is from r²SCAN in VASP.", "check_against_measurements": {"summary": "This method failed its check, against internal photoemission from one group on 12 channels and photoemission from seven groups on silicon. Between channels, a change in the insulator's conduction edge over the channel's valence edge was 0.68 eV off (root mean square), where 0.5 was allowed and predicting no change gives 0.70. A change of insulator was 0.69 eV off for electrons, against 0.64, and 0.87 for holes, against 0.92. Without silica, both were about twice as far off as predicting no change. Against internal photoemission, the conduction edges of insulators other than silica lay 0.5 eV too low on silicon, on average, and 0.5 eV too high on germanium. Barriers for holes were 0.7 eV too high on average, and Al₂O₃'s and HfO₂'s on silicon 0.9 to 2.3 eV too high. Nine of the alloy channels weren't compared, SiGe among them. The channel's gap, which the barrier for electrons subtracts, is unchecked, as are the density, the permittivity and the bonds.", "properties": {}}, "caveats": ["By our own rule, a cell is partly crystallised if its cations' strongest Bragg peak is over half a perfect crystal's. Glassy ones have 0.15 to 0.4 of it, and some lie between.", "The hybrid's gaps of these glasses can miss those of real films by about 2 eV either way. Silica's is 9.9 eV against a measured 8.9 (Afanas'ev and Stesmans, 2000)."], "quench_ps": 14.1, "partly_crystallised": false, "density_g_cm3": 2.947, "optical_permittivity_zz": 2.704, "gap_ev": {"r2scan": 4.08, "hse06": 5.131, "dielectric_dependent_pbe0": 7.053, "dielectric_dependent_pbe0_with_vibrations": 6.686}, "cations": {"Al": {"anions_around": 4.368, "median_bond_angstrom": 1.79}, "Mg": {"anions_around": 4.75, "median_bond_angstrom": 2.054}}, "largest_force_left_ev_angstrom": 0.019, "structure_from_learned_potential": {"lattice_angstrom": [[11.323, 0.0, 0.0], [0.0, 11.323, 0.0], [0.0, 0.0, 11.323]], "sites_fractional": [["Mg", 0.372, 0.2698, 0.6704], ["O", 0.9526, 0.4114, 0.2825], ["Mg", 0.7157, 0.2031, 0.4344], ["O", 0.741, 0.2611, 0.0432], ["Al", 0.0918, 0.6014, 0.5222], ["Mg", 0.2264, 0.3555, 0.4538], ["Mg", 0.0379, 0.1019, 0.5071], ["Al", 0.6245, 0.212, 0.7008], ["Al", 0.6613, 0.0258, 0.305], ["O", 0.9759, 0.6286, 0.8878], ["O", 0.9477, 0.1869, 0.9401], ["O", 0.7833, 0.8146, 0.1028], ["Al", 0.9341, 0.0438, 0.2531], ["Al", 0.6328, 0.7672, 0.4161], ["O", 0.2344, 0.9471, 0.1626], ["Al", 0.992, 0.4807, 0.9025], ["O", 0.3354, 0.6929, 0.0856], ["Mg", 0.7936, 0.0974, 0.916], ["O", 0.2711, 0.4115, 0.6158], ["Al", 0.6572, 0.8971, 0.0604], ["O", 0.7212, 0.9469, 0.6743], ["O", 0.968, 0.1299, 0.68], ["O", 0.3963, 0.5704, 0.2813], ["Al", 0.6093, 0.9748, 0.5688], ["O", 0.5709, 0.3928, 0.2099], ["O", 0.5606, 0.3539, 0.6677], ["Al", 0.8418, 0.6397, 0.5601], ["O", 0.9494, 0.9925, 0.1042], ["O", 0.0658, 0.3858, 0.796], ["O", 0.5723, 0.1584, 0.3356], ["O", 0.2037, 0.5289, 0.9105], ["Al", 0.2561, 0.0118, 0.0131], ["Al", 0.706, 0.3674, 0.9051], ["O", 0.1577, 0.9992, 0.5888], ["O", 0.7181, 0.5593, 0.6058], ["O", 0.5936, 0.7622, 0.5768], ["Al", 0.8951, 0.3, 0.0428], ["Al", 0.2924, 0.2287, 0.1659], ["O", 0.9226, 0.9636, 0.525], ["O", 0.1277, 0.5967, 0.6767], ["O", 0.6516, 0.6847, 0.2793], ["O", 0.4353, 0.2377, 0.0983], ["Al", 0.0461, 0.2802, 0.28], ["O", 0.3837, 0.0571, 0.9436], ["Mg", 0.3725, 0.5546, 0.552], ["Mg", 0.4883, 0.7034, 0.2057], ["O", 0.6468, 0.131, 0.5712], ["O", 0.1015, 0.8181, 0.7717], ["Al", 0.9275, 0.8333, 0.44], ["O", 0.3237, 0.1288, 0.2784], ["Al", 0.741, 0.8746, 0.8122], ["O", 0.0014, 0.4294, 0.0572], ["Al", 0.1079, 0.8519, 0.9215], ["O", 0.8595, 0.3958, 0.9035], ["Al", 0.8766, 0.9957, 0.6693], ["Al", 0.4172, 0.0211, 0.7926], ["O", 0.7541, 0.3529, 0.4901], ["O", 0.801, 0.1005, 0.3188], ["O", 0.5067, 0.1511, 0.7763], ["O", 0.6683, 0.7352, 0.8202], ["O", 0.3593, 0.3755, 0.8153], ["O", 0.6983, 0.5736, 0.0565], ["O", 0.3459, 0.445, 0.0749], ["Al", 0.3354, 0.8078, 0.4026], ["Al", 0.4864, 0.3878, 0.0826], ["O", 0.8904, 0.725, 0.6764], ["O", 0.8819, 0.949, 0.8199], ["Al", 0.2176, 0.0185, 0.2989], ["Mg", 0.1587, 0.8272, 0.6033], ["O", 0.3524, 0.1814, 0.5151], ["O", 0.0684, 0.7929, 0.065], ["O", 0.0551, 0.7507, 0.4875], ["Mg", 0.4172, 0.7945, 0.9481], ["Mg", 0.9155, 0.3925, 0.4489], ["O", 0.9367, 0.8852, 0.2931], ["Al", 0.6396, 0.4356, 0.5542], ["Al", 0.3301, 0.5716, 0.9887], ["Al", 0.4957, 0.4666, 0.8033], ["O", 0.3798, 0.3393, 0.3545], ["O", 0.2568, 0.8547, 0.9695], ["O", 0.2386, 0.753, 0.2886], ["O", 0.526, 0.4902, 0.4666], ["Mg", 0.1752, 0.4303, 0.0787], ["O", 0.4789, 0.7931, 0.3577], ["O", 0.9057, 0.656, 0.1914], ["Al", 0.6231, 0.6341, 0.9388], ["Al", 0.4825, 0.4514, 0.3245], ["O", 0.951, 0.5386, 0.5169], ["Al", 0.4235, 0.1941, 0.3782], ["Al", 0.2188, 0.7919, 0.1286], ["O", 0.6513, 0.5096, 0.8297], ["O", 0.6292, 0.0149, 0.1573], ["O", 0.0744, 0.0806, 0.3241], ["Mg", 0.1227, 0.0585, 0.7508], ["O", 0.7999, 0.7422, 0.451], ["O", 0.478, 0.5886, 0.6914], ["O", 0.4353, 0.8677, 0.7986], ["O", 0.1946, 0.1544, 0.065], ["O", 0.2898, 0.955, 0.42], ["O", 0.3097, 0.7411, 0.5438], ["O", 0.5593, 0.7762, 0.0455], ["O", 0.1826, 0.3243, 0.221], ["O", 0.1398, 0.5648, 0.1835], ["Al", 0.6254, 0.6506, 0.6903], ["Al", 0.9351, 0.824, 0.1458], ["Al", 0.3106, 0.0393, 0.5665], ["O", 0.6804, 0.9655, 0.9253], ["Al", 0.2447, 0.5954, 0.2907], ["O", 0.0567, 0.2775, 0.4414], ["O", 0.2004, 0.5362, 0.4294], ["O", 0.2939, 0.0989, 0.7249], ["O", 0.7412, 0.2358, 0.8005], ["O", 0.4534, 0.9708, 0.5986], ["O", 0.4652, 0.5951, 0.9178], ["O", 0.9685, 0.2065, 0.1617], ["Al", 0.0158, 0.6862, 0.7549], ["Al", 0.9895, 0.5283, 0.1884], ["O", 0.6511, 0.9304, 0.4225], ["Mg", 0.4285, 0.2257, 0.9173], ["Al", 0.0389, 0.1056, 0.037], ["Mg", 0.6098, 0.2047, 0.1553], ["Al", 0.7512, 0.6681, 0.1642], ["Al", 0.205, 0.4566, 0.7596], ["Mg", 0.9297, 0.2694, 0.7828], ["Mg", 0.4378, 0.7951, 0.6474], ["O", 0.5495, 0.3586, 0.9417], ["O", 0.1123, 0.0117, 0.9242]]}, "structure_after_r2scan": {"lattice_angstrom": [[11.076, 0.165, 0.225], [0.165, 11.486, -0.096], [0.225, -0.096, 11.446]], "sites_fractional": [["Mg", 0.3593, 0.2639, 0.674], ["O", 0.9477, 0.4142, 0.2854], ["Mg", 0.7213, 0.2036, 0.4364], ["O", 0.7422, 0.2618, 0.0447], ["Al", 0.0903, 0.6067, 0.5279], ["Mg", 0.2223, 0.3591, 0.4619], ["Mg", 0.0369, 0.1086, 0.5055], ["Al", 0.631, 0.2123, 0.7012], ["Al", 0.6603, 0.0285, 0.3035], ["O", 0.9575, 0.6234, 0.8917], ["O", 0.9569, 0.1782, 0.9358], ["O", 0.7863, 0.8194, 0.1124], ["Al", 0.938, 0.0337, 0.261], ["Al", 0.6268, 0.7691, 0.4106], ["O", 0.2459, 0.9441, 0.1642], ["Al", 0.9863, 0.4795, 0.9089], ["O", 0.3382, 0.6851, 0.0958], ["Mg", 0.8068, 0.0827, 0.9021], ["O", 0.27, 0.4147, 0.6198], ["Al", 0.6634, 0.9027, 0.0594], ["O", 0.7131, 0.9298, 0.6682], ["O", 0.9505, 0.1529, 0.6598], ["O", 0.4016, 0.5698, 0.2828], ["Al", 0.61, 0.9712, 0.5654], ["O", 0.5706, 0.3849, 0.2076], ["O", 0.5675, 0.3506, 0.6652], ["Al", 0.8389, 0.652, 0.5701], ["O", 0.9552, 0.9904, 0.112], ["O", 0.0733, 0.3902, 0.8044], ["O", 0.5707, 0.1592, 0.3494], ["O", 0.2119, 0.5451, 0.906], ["Al", 0.2658, 0.0038, 0.012], ["Al", 0.7078, 0.3498, 0.9089], ["O", 0.1442, 0.9957, 0.5998], ["O", 0.7135, 0.5675, 0.606], ["O", 0.5776, 0.7629, 0.5679], ["Al", 0.8992, 0.2953, 0.0412], ["Al", 0.2914, 0.2174, 0.1625], ["O", 0.9113, 0.9785, 0.5114], ["O", 0.1214, 0.6019, 0.6792], ["O", 0.654, 0.6829, 0.2803], ["O", 0.4356, 0.235, 0.0968], ["Al", 0.0447, 0.2841, 0.2758], ["O", 0.3901, 0.0575, 0.937], ["Mg", 0.3696, 0.5516, 0.5532], ["Mg", 0.4887, 0.7069, 0.2042], ["O", 0.6877, 0.1195, 0.5826], ["O", 0.0965, 0.8111, 0.7851], ["Al", 0.9218, 0.8403, 0.4428], ["O", 0.3258, 0.1295, 0.2795], ["Al", 0.7696, 0.853, 0.788], ["O", 0.0011, 0.4311, 0.0587], ["Al", 0.1255, 0.8435, 0.9291], ["O", 0.8627, 0.3854, 0.907], ["Al", 0.8426, 0.0316, 0.6436], ["Al", 0.4123, 0.0255, 0.7843], ["O", 0.7555, 0.3528, 0.4903], ["O", 0.8013, 0.0994, 0.3177], ["O", 0.5034, 0.1527, 0.7639], ["O", 0.6605, 0.7255, 0.8111], ["O", 0.3596, 0.3734, 0.8145], ["O", 0.6996, 0.5866, 0.0501], ["O", 0.3498, 0.45, 0.0675], ["Al", 0.3249, 0.8101, 0.4036], ["Al", 0.4856, 0.3816, 0.0835], ["O", 0.8749, 0.7357, 0.6987], ["O", 0.8935, 0.9725, 0.7798], ["Al", 0.222, 0.0189, 0.2982], ["Mg", 0.146, 0.8279, 0.6124], ["O", 0.3326, 0.1839, 0.5154], ["O", 0.0787, 0.7875, 0.0688], ["O", 0.0417, 0.7539, 0.5019], ["Mg", 0.4442, 0.7957, 0.9346], ["Mg", 0.9169, 0.4006, 0.4528], ["O", 0.9435, 0.879, 0.2958], ["Al", 0.6408, 0.441, 0.5562], ["Al", 0.3378, 0.5773, 0.9877], ["Al", 0.5015, 0.456, 0.7987], ["O", 0.3786, 0.3428, 0.3633], ["O", 0.2751, 0.8478, 0.9721], ["O", 0.2317, 0.7532, 0.2932], ["O", 0.5281, 0.4889, 0.4657], ["Mg", 0.1797, 0.4323, 0.0803], ["O", 0.4726, 0.7952, 0.3578], ["O", 0.9065, 0.657, 0.1892], ["Al", 0.6418, 0.611, 0.9172], ["Al", 0.4841, 0.4493, 0.3265], ["O", 0.9484, 0.5447, 0.5267], ["Al", 0.4153, 0.1973, 0.3822], ["Al", 0.2281, 0.7923, 0.1339], ["O", 0.6631, 0.4837, 0.8281], ["O", 0.6383, 0.0266, 0.1546], ["O", 0.0743, 0.0806, 0.3238], ["Mg", 0.0718, 0.036, 0.76], ["O", 0.7962, 0.749, 0.4608], ["O", 0.4761, 0.5748, 0.6907], ["O", 0.4327, 0.8733, 0.7874], ["O", 0.198, 0.142, 0.0672], ["O", 0.2812, 0.9583, 0.4232], ["O", 0.299, 0.7476, 0.5447], ["O", 0.5473, 0.8055, 0.0658], ["O", 0.1845, 0.3217, 0.2119], ["O", 0.1389, 0.5581, 0.1935], ["Al", 0.6059, 0.6609, 0.6787], ["Al", 0.9401, 0.8195, 0.1501], ["Al", 0.2963, 0.0442, 0.5714], ["O", 0.7139, 0.939, 0.9183], ["Al", 0.2462, 0.5964, 0.2915], ["O", 0.0581, 0.2823, 0.4351], ["O", 0.2032, 0.5412, 0.4337], ["O", 0.284, 0.1009, 0.7253], ["O", 0.7412, 0.2248, 0.8058], ["O", 0.4507, 0.9831, 0.5919], ["O", 0.477, 0.5982, 0.9142], ["O", 0.9724, 0.212, 0.1562], ["Al", 0.0096, 0.6848, 0.7664], ["Al", 0.9866, 0.5266, 0.1926], ["O", 0.6478, 0.9306, 0.4167], ["Mg", 0.428, 0.2242, 0.9155], ["Al", 0.0418, 0.101, 0.0415], ["Mg", 0.616, 0.2064, 0.1591], ["Al", 0.7512, 0.6747, 0.1591], ["Al", 0.2118, 0.4608, 0.7668], ["Mg", 0.9395, 0.2737, 0.7827], ["Mg", 0.4233, 0.8154, 0.6344], ["O", 0.5472, 0.3508, 0.9405], ["O", 0.1168, 0.9991, 0.9306]]}, "run_times": ["r²SCAN and HSE06 on the channel's crystal in our DFT code (8 atoms): 64 s on 16 vCPUs (AMD EPYC).", "melt and quench of the insulator on the channel with PET-MAD, 10 runs (288 atoms): 866 to 2,105 s each on 16 vCPUs (AMD EPYC, Intel Xeon).", "r²SCAN relaxation of the stack in our DFT code, 10 runs (288 atoms): 220 to 825 s each on 16 vCPUs (AMD EPYC, Intel Xeon).", "melt, quench and vibrations of the glass with PET-MAD, on its energy's gradient, 6 runs (127 atoms): 3,859 to 5,765 s each on 4 vCPUs (AMD EPYC).", "r²SCAN relaxation of the glass in our DFT code, 6 runs (127 atoms): 131 to 364 s each on 16 vCPUs (AMD EPYC, Intel Xeon).", "levels of the glass in our DFT code, once with HSE06 and twice with dielectric-dependent PBE0, 6 runs (127 atoms): 166 to 451 s each on 16 vCPUs (AMD EPYC, Intel Xeon)."]}